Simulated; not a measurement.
{"formula": "TiPd3", "space_group": "P6_3/mmc", "property": "relaxed structure and ground state", "method": {"name": "r²SCAN+rVV10", "program": "dft", "in_general": "The crystal is relaxed with density functional theory in a plane-wave PAW code, using r²SCAN+rVV10, with spin. That is r²SCAN, a meta-GGA functional, with the nonlocal rVV10 term for dispersion forces. DFT starts from a learned potential's guess (PET-MAD or PET-OMat) where that lies near the starting structure, and from the starting structure too where the guess goes far. A few collinear magnetic orders are tried wherever a moment survives, and the relaxation keeps the starting symmetry unless such an order lowers it. All this is at 0 K, for perfectly ordered crystals, without zero-point energy, spin–orbit coupling or a Hubbard U."}, "structure": {"cell": {"a": 5.485, "c": 8.96}, "sites": [["Ti", "2a", 0, 0, 0], ["Ti", "2c", "1/3", "2/3", 0.25], ["Pd", "6g", 0.5, 0, 0], ["Pd", "6h", 0.8335, 0.667, 0.25]], "relaxed_in": "r²SCAN+rVV10", "starting_structure": "a calculated one from the Materials Project", "before_relaxation": {"space_group": "P6_3/mmc", "cell": {"a": 5.514, "c": 8.99}, "sites": [["Ti", "2a", 0, 0, 0], ["Ti", "2c", "1/3", "2/3", 0.25], ["Pd", "6g", 0.5, 0, 0], ["Pd", "6h", 0.8335, 0.667, 0.25]]}}, "values": {"volume_Å3_per_atom": 14.59, "density_g_per_cm3": 10.45, "formation_energy_eV_per_atom": -0.665, "cohesive_energy_eV_per_atom": 5.23, "band_gap_eV": 0.0, "magnetic_order": "none"}, "notes_on_the_results": {"notes": ["Relaxed TiPd₃: space group P6_3/mmc, 16 atoms in the primitive cell, 14.59 Å³ per atom, 10.45 g/cm³", "Neighbours: Ti1 has 12 Pd at 2.74 Å [cuboctahedron]. Ti2 has 12 Pd at 2.74 Å [anticuboctahedron]. Pd1 has 8 Pd at 2.74 Å and 4 Ti at 2.74 Å [cuboctahedron]. Pd2 has 8 Pd (6 at 2.74 and 2 at 2.75 Å) and 4 Ti at 2.74 Å [anticuboctahedron]. The shortest Ti–Ti distance is 3.88 Å.", "Formation energy: −0.665 eV per atom, from ω-Ti (space group P6/mmm, lower in r²SCAN+rVV10 than its usual form) and fcc Pd (space group Fm-3m, ferromagnetic in r²SCAN+rVV10, unlike the real metal; the moments lower it by about 10 meV per atom).", "Magnetism: no moments. No lower state came from starting with parallel spins.", "Band gap (r²SCAN+rVV10): none, so it is a metal. The density of states at the Fermi level, averaged over about 0.1 eV, is 0.30 per eV per atom."]}, "run_times": {"this_calculation": ["r²SCAN+rVV10 single point, 2 runs (16 atoms): 15 s (48 k-points, spin-polarised) and 15 s (196 k-points, light settings) on 4 vCPUs (AMD EPYC).", "r²SCAN+rVV10 single point, 3 runs (16 atoms): from 7 s (196 k-points, spin-polarised, light settings) to 35 s (486 k-points) on 16 vCPUs, summing to 49 s.", "r²SCAN+rVV10 relaxation (16 atoms, 245 k-points, 5 steps): 15 s on 16 vCPUs (AMD EPYC).", "r²SCAN+rVV10 single point with band energies, 4 runs (16 atoms, 245 k-points): from 10 s (bands at 95 k-points) to 28 s (bands at 301 k-points) on 16 vCPUs, summing to 58 s.", "Together these used 35 vCPU-minutes."]}}